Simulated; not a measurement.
{"step": "Rh(CH3C(O)CHC(CH2)O)(CO)2* → Rh(CO)2* + CH3C(O)CHC(CH2)O*", "face": "Rh(211)", "about": "Part of a network of reactions for the thermal atomic layer deposition of Rh on itself. The slab was cut from the crystal at rev-vdW-DF2's lattice (a = 3.811 Å), and is 8.4 Å thick, with its lowest 50% of atoms held. It has (111) terraces three atoms wide, between (100) steps. In rev-vdW-DF2's tests of this slab with Cl, CO and an adatom, a finer k-mesh than the energies' moved an energy of adsorption by up to 0.02 eV (1.3%), a wider cell (where the site was the same) by 0.006 eV (0.4%), and more held layers by 0.03 eV (1.7%), where the percentages are of those energies' mean size. The clean slab has no moment in rev-vdW-DF2, but r²SCAN+rVV10 has a magnetic state that is 2 meV an atom lower, which isn't used.", "method": "Plane-wave PAW DFT in our DFT code. rev-vdW-DF2 made the structures and vibrations, from starts that learned potentials proposed, and r²SCAN+rVV10, optB88-vdW and RPBE are single points on those structures. optB88-vdW is close kin to rev-vdW-DF2, so their agreement shows little, and RPBE has no dispersion, so it binds large fragments too weakly. A star marks what is adsorbed. Each fragment is alone in its cell on a clean face, where a film that grows is crowded and rough. Energies are electronic, with no zero-point energy unless they say so. The slab is Rh120, with its lowest 60 atoms held, in a cell of 1.78 nm² by 25 Å, with a dipole correction. Its k-mesh is 2×2 shifted for structures and 2×2 shifted for energies, which are extrapolated from a Gaussian smearing of 0.2 eV. Each energy had a search for lower electronic states. rev-vdW-DF2's also tested for a magnet, and the other methods have spin only where it found one. Wavenumbers are with the slab held still, so by the reduced mass the stretch of a bond to one of its atoms is too low, by up to about half where that atom is much the lighter. Reactants and products are each at their lowest found, and apart, from runs that aren't among those timed here. Atoms count as bonded within 1.22 times the sum of their covalent radii plus 0.1 Å, and hollows of different stacking aren't told apart.", "search": "The learned potential PET-MAD began 32 scans, and refined the lowest, which it also tried at 24 other places. Another learned potential climbed from 32 copies of the lowest tops. DFT tried 1 of the lowest paths, and a lower one may exist. Moves between sites and conformers are taken to be faster than the step. One calculator jumped between all these structures, which is the likely cause of any warning on its trajectory's energy.", "known_errors": ["Against 15 barriers of small molecules on Ru, Rh, Ir and NiAl, derived from measurements (three are those of functionals that match molecular beams, one of them RPBE), the mean absolute error was 0.41 eV (46% of the mean size) in rev-vdW-DF2, 0.50 (55%) in r²SCAN+rVV10, 0.35 (39%) in optB88-vdW and 0.16 (18%) in RPBE. On average rev-vdW-DF2 put the 7 from the gas 0.56 eV (77%) too low, the 5 splittings on the surface 0.29 eV (31%) too low and the 3 recombinations 0.28 eV (22%) too high. In rev-vdW-DF2, 29 differences between them of over 0.2 eV (0.87 on average) were 58% off, and 86% had the right sign. So rev-vdW-DF2 missed our pass mark (0.2 eV and 25%, with differences under 50% off and 85% right in sign). RPBE met it. Trends between faces are barely tested. No measured case had a halogen, a precursor or a large ligand, or was on Mo or a silicide.", "In all 26 whole reactions that were checked against tabulated enthalpies (of metal halides, carbonyls and RuO₄), all four methods put the way from the gaseous precursor to the film too far uphill, by a mean 1.6 to 1.9 eV a molecule (47% to 57% of the mean size). Their spread doesn't show this error, and how it's shared among the steps is unknown.", "A random 162 steps were searched again on PET-MAD alone, about three times as hard and from another seed. In rev-vdW-DF2 its top was over 0.1 eV lower (about 14% of a typical barrier) in 24, and that much higher in 11. Only 10 of the lower ones were converged saddles that lead to the products, and those were at most 0.5 eV lower.", "As a test of the program alone, VASP made r²SCAN+rVV10 single points on the same structures for 1099 steps of smaller fragments without spin. Its barriers differed from our DFT code's by a mean 0.004 eV (0.6% of their mean size), and by at most 0.03."], "outcome": "The top is a saddle that was converged on DFT's forces, with a negative curvature along its mode. DFT relaxations from its two sides gave the structures before and after it. Those could stop at 0.05 eV/Å, so either may be a shelf and no true minimum. The Rh–O distance is already 2.46 Å in the minimum before this saddle, which is past what counts as a bond. ", "top_above_the_reactants_eV": {"rev-vdW-DF2": 0.62, "r²SCAN+rVV10": 0.65, "optB88-vdW": 0.56, "RPBE": 0.61, "range": "0.09 eV, 15% of their mean size (0.09 eV without RPBE)"}, "reaction_energy_eV": {"rev-vdW-DF2": -0.23, "r²SCAN+rVV10": -0.25, "optB88-vdW": -0.2, "RPBE": -0.37, "range": "0.17 eV, 65% of their mean size (0.05 eV without RPBE)", "signs": "agree"}, "rates": {"about": "By transition-state theory, at kT/h over the highest in free energy of the top and the two sides, with no tunnelling, diffusion or count of equivalent paths. Where two fragments meet, a constant is per site, and is to be multiplied by both coverages. The adsorbate's atoms vibrate harmonically on a rigid slab, with imaginary modes and those under 50 cm⁻¹ raised to that, which understates the entropy of what is loosely bound.", "°C": [200, 300, 400], "forward": {"rev-vdW-DF2_zero_point_change_to_the_top_eV": 0.0, "rev-vdW-DF2_prefactor_over_the_top_at_300_°C_per_s": "8.4e+11", "log10_rate_constant_per_s": {"rev-vdW-DF2": [5.3, 6.5, 7.3], "r²SCAN+rVV10": [5.0, 6.2, 7.1], "optB88-vdW": [6.0, 7.0, 7.7], "RPBE": [5.4, 6.6, 7.4], "range": [1.0, 0.8, 0.6], "range_without_RPBE": [1.0, 0.8, 0.6]}}, "backward": {"rev-vdW-DF2_zero_point_change_to_the_top_eV": 0.0, "rev-vdW-DF2_prefactor_over_the_top_at_300_°C_per_s": "2.6e+12", "log10_rate_constant_per_s": {"rev-vdW-DF2": [3.3, 4.9, 6.0], "r²SCAN+rVV10": [2.8, 4.5, 5.7], "optB88-vdW": [4.4, 5.8, 6.8], "RPBE": [1.9, 3.8, 5.1], "range": [2.5, 2.0, 1.7], "range_without_RPBE": [1.6, 1.3, 1.1]}}}, "in_rev-vdW-DF2": {"apart": {"Rh(CH3C(O)CHC(CH2)O)(CO)2*": "Rh to 5 Rh; C to 1 Rh (×5); O to 1 Rh (×2)", "Rh(CO)2*": "Rh to 5 Rh; C to 2 Rh; C to 1 Rh", "CH3C(O)CHC(CH2)O*": "C to 1 Rh (×4); O to 1 Rh (×2)"}, "along_the_path": {"before": {"eV_against_the_top_on_the_structures_mesh": -0.35, "parting_Rh1–O14_Å": 2.46, "bonded": "Rh to 5 Rh; C to 1 Rh (×5); O to 1 Rh (×2)"}, "top": {"eV_against_the_top_on_the_structures_mesh": 0.0, "parting_Rh1–O14_Å": 3.41, "bonded": "Rh to 4 Rh; C to 1 Rh (×5); O to 1 Rh (×2)"}, "after": {"eV_against_the_top_on_the_structures_mesh": -0.24, "parting_Rh1–O14_Å": 4.26, "bonded": "Rh to 5 Rh; C to 1 Rh (×4); O to 1 Rh (×2); C to 2 Rh"}}, "at_the_top": {"bonds_to_the_slab_Å": {"Rh1–Rh(s)": [2.49, 2.71, 2.71, 3.1], "C2–Rh(s)": [2.12], "O6–Rh(s)": [2.12], "C7–Rh(s)": [2.17], "C9–Rh(s)": [2.26], "O14–Rh(s)": [2.0], "C15–Rh(s)": [1.97], "C17–Rh(s)": [1.96]}, "own_bonds_Å": {"C2–C5": 1.47, "C5–O6": 1.28, "C5–C7": 1.47, "C7–C9": 1.45, "C9–C10": 1.51, "C9–O14": 1.32, "Rh1–C15": 2.01, "C15–O16": 1.18, "Rh1–C17": 1.99, "C17–O18": 1.18}, "bader_charge_e": -0.99, "bader_charges_e": {"Rh1": 0.25, "C2": -0.12, "C5": 0.76, "O6": -1.05, "C7": -0.11, "C9": 0.62, "C10": 0.03, "O14": -1.0, "C15": 0.77, "O16": -1.07, "C17": 0.81, "O18": -1.07}, "work_function_eV": {"clean": 5.14, "with_it": 5.16}, "d_band_centre_of_the_bonded_atoms_when_clean_eV": -1.77, "largest_move_of_a_slab_atom_Å": 0.17, "wavenumbers_cm-1": "43i 32 72 84 97 112 127 135 139 176 180 197 205 244 290 316 333 341 366 381 382 392 408 441 479 487 545 593 632 700 799 864 898 951 980 991 1023 1135 1175 1280 1345 1354 1384 1402 1416 1425 1787 1803 2929 2935 3003 3029 3036 3041", "structure_Å": "Rh1 0.00 0.00 0.96; C2 -0.03 6.25 1.35; H3 -0.70 7.06 1.66; H4 0.91 6.25 1.92; C5 -0.64 4.91 1.38; O6 0.09 3.88 1.16; C7 -2.04 4.79 1.79; H8 -2.43 5.69 2.28; C9 -2.76 3.57 2.10; C10 -3.95 3.64 3.04; H11 -3.60 3.41 4.06; H12 -4.69 2.88 2.76; H13 -4.42 4.63 3.04; O14 -2.27 2.36 1.90; C15 -1.40 -1.17 1.79; O16 -1.51 -1.55 2.90; C17 1.46 1.29 1.37; O18 1.79 1.69 2.43; Rh(s) -0.12 -0.47 -1.49; Rh(s) 2.28 -1.33 -0.67; Rh(s) 1.80 1.34 -0.56; Rh(s) -2.38 -0.97 0.09; Rh(s) 0.65 6.60 -0.63; Rh(s) 1.21 3.97 -0.63; Rh(s) -3.35 4.42 0.10; Rh(s) -2.83 1.73 0.09"}}, "notes": ["Whatever has over nine atoms other than H is in a wider cell than the rest. Each energy is taken against its own cell's clean slab."], "run_times": ["a search for a fragment's poses with the learned potential PET-MAD (138 atoms): 1,636 s on 16 vCPUs (Intel Xeon).", "a search for a step's saddles with the learned potential PET-MAD (138 atoms): 2,382 s on 16 vCPUs (Intel Xeon).", "rev-vdW-DF2 search for a saddle and its ends in our DFT code, with the learned potential PET-MAD choosing the steps, 2 runs (138 atoms): 2,318 to 3,137 s each on 16 vCPUs (Intel Xeon).", "rev-vdW-DF2 relaxation of a slab in our DFT code (120 atoms): 124 s on 16 vCPUs (AMD EPYC).", "rev-vdW-DF2 single point on a slab in our DFT code, with a search for lower electronic states, 3 runs (120 to 138 atoms): 351 to 678 s each on 16 vCPUs (AMD EPYC, Intel Xeon).", "r²SCAN+rVV10 single point on a slab in our DFT code, with a search for lower electronic states, 2 runs (120 to 138 atoms): 295 to 331 s each on 16 vCPUs (AMD EPYC).", "optB88-vdW single point on a slab in our DFT code, with a search for lower electronic states, 2 runs (120 to 138 atoms): 85 to 157 s each on 16 vCPUs (AMD EPYC).", "RPBE single point on a slab in our DFT code, with a search for lower electronic states, 2 runs (120 to 138 atoms): 174 to 240 s each on 16 vCPUs (Intel Xeon).", "searches for saddles and their ends with a learned potential, and not DFT (138 atoms): 66 s on one shared H100.", "rev-vdW-DF2 force constants of an adsorbate by finite differences in our DFT code, 3 runs (138 atoms): 2,365 to 4,876 s each on 16 vCPUs (AMD EPYC)."]}